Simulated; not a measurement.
{"material": "amorphous Al₂Mg₂O₅ on InSb", "family": "amorphous insulators on silicon, germanium and other cubic channels", "design": {"channel": "InSb", "host": "Mg", "guest": "Al", "share": 0.5, "nitrogen": 0}, "what": "one periodic stack of amorphous Al₂Mg₂O₅ and InSb(001), with two interfaces", "formula": "Al50In48Mg50O137Sb40", "method": "A stack is periodic, with two abrupt interfaces on InSb(001), and has no native oxide, interlayer, hydrogen or fixed charge. Both of the channel's faces end in In. The insulator has just enough extra anions to take the electrons of the faces' cut bonds. The insulator was melted and quenched between the faces by the learned potential PET-MAD, with every mass set to 25 u, under restraints that keep the channel whole, its back bonds free of anions, the anions apart and the film unpolarised. Then r²SCAN relaxed it for up to about eight steps at one k-point, with the channel's inner planes held, and lined up the two sides by the potentials at their atoms. The insulator's edges are medians over 6 cells of the glass alone, which PET-MAD quenched and r²SCAN relaxed. They are from PBE0 with 1/ε∞ of exact exchange, in one snapshot of PET-MAD's zero-point and 300 K vibrations. The channel's edges are HSE06's at r²SCAN's lattice, with the valence edge raised as spin–orbit coupling raises r²SCAN's. The code is our DFT code, but for the channel's lattice and spin–orbit shift and the glass's ε∞, which are VASP's.", "check_against_measurements": {"summary": "This method failed its check, against internal photoemission from one group on 12 channels and photoemission from seven groups on silicon. Between channels, a change in the insulator's conduction edge over the channel's valence edge was 0.68 eV off (root mean square), where 0.5 was allowed and predicting no change gives 0.70. A change of insulator was 0.69 eV off for electrons, against 0.64, and 0.87 for holes, against 0.92. Without silica, both were about twice as far off as predicting no change. Against internal photoemission, the conduction edges of insulators other than silica lay 0.5 eV too low on silicon, on average, and 0.5 eV too high on germanium. Barriers for holes were 0.7 eV too high on average, and Al₂O₃'s and HfO₂'s on silicon 0.9 to 2.3 eV too high. Nine of the alloy channels weren't compared, SiGe among them. The channel's gap, which the barrier for electrons subtracts, is unchecked, as are the density, the permittivity and the bonds.", "properties": {}}, "caveats": ["The potential feels no long-range field, and it sets where the ions near the interface end up, and so the interface's dipole. Melting eight pairs again in r²SCAN moved their mean barriers by up to 0.7 eV, and the standard errors leave that out.", "A stack has a gap if r²SCAN gives it over 0.3 eV at its one k-point. The others are averaged in, and the mean is unsound if they are the majority.", "By our own rule, a cell is partly crystallised if its cations' strongest Bragg peak is over half a perfect crystal's. Glassy ones have 0.15 to 0.4 of it, and some lie between.", "The hybrid's gaps of these glasses can miss those of real films by about 2 eV either way. Silica's is 9.9 eV against a measured 8.9 (Afanas'ev and Stesmans, 2000)."], "caution": "Some of these results are doubtful; see the notes after them.", "against_photoemission": "This very pair wasn't compared. In the check's Al₂O₃ on InSb, the insulator's conduction edge over the channel's valence edge is 0.12 eV above one group's measured value, and the barrier for holes is 0.94 eV above what follows from that group's gap of the insulator. This design may miss by another amount.", "this_stack": {"electron_barrier_ev": 3.31, "hole_barrier_ev": 3.265, "r2scan_gap_at_one_k_point_ev": 0.214}, "mean_of_all_stacks": {"electron_barrier_ev": 3.139, "hole_barrier_ev": 3.437, "percent_with_a_gap": 90.0}, "partly_crystallised": false, "strongest_bragg_peak_of_the_cations": 0.129, "mean_atom_of_the_channel_faces": {"bonds_to_insulator_anions": 2.062, "bonds_to_insulator_cations": 0.5, "bonds_along_the_face": 0.125, "share_with_under_four_bonds": 0.062}, "largest_force_left_ev_angstrom": 0.063, "quench_ps": 13.8, "structure_from_learned_potential": {"lattice_angstrom": [[13.113, 0.0, 0.0], [0.0, 13.113, 0.0], [0.0, 0.0, 35.118]], "sites_fractional": [["In", 0.984, 0.0024, 0.4677], ["In", 0.2314, 0.2513, 0.4676], ["In", 0.0291, 0.5367, 0.4647], ["In", 0.2347, 0.7365, 0.4616], ["In", 0.5556, 0.07, 0.4835], ["In", 0.7161, 0.2014, 0.4606], ["In", 0.4634, 0.4529, 0.4647], ["In", 0.7246, 0.7412, 0.4462], ["Sb", 0.1226, 0.3846, 0.4187], ["Sb", 0.3734, 0.1189, 0.4287], ["Sb", 0.1164, 0.8779, 0.4197], ["Sb", 0.3786, 0.6204, 0.4206], ["Sb", 0.6215, 0.3669, 0.4211], ["Sb", 0.8742, 0.1207, 0.4142], ["Sb", 0.6063, 0.8982, 0.4188], ["Sb", 0.8808, 0.6254, 0.415], ["In", 0.0009, 0.2537, 0.3729], ["In", 0.254, 0.0034, 0.3766], ["In", 0.0024, 0.7541, 0.3712], ["In", 0.2527, 0.5026, 0.3727], ["In", 0.4891, 0.2421, 0.3762], ["In", 0.7466, 0.9939, 0.3713], ["In", 0.5009, 0.7531, 0.3738], ["In", 0.7467, 0.4956, 0.3738], ["Sb", 0.125, 0.125, 0.3267], ["Sb", 0.375, 0.375, 0.3267], ["Sb", 0.125, 0.625, 0.3267], ["Sb", 0.375, 0.875, 0.3267], ["Sb", 0.625, 0.125, 0.3267], ["Sb", 0.875, 0.375, 0.3267], ["Sb", 0.625, 0.625, 0.3267], ["Sb", 0.875, 0.875, 0.3267], ["In", 0.0, 0.0, 0.2801], ["In", 0.25, 0.25, 0.2801], ["In", 0.0, 0.5, 0.2801], ["In", 0.25, 0.75, 0.2801], ["In", 0.5, 0.0, 0.2801], ["In", 0.75, 0.25, 0.2801], ["In", 0.5, 0.5, 0.2801], ["In", 0.75, 0.75, 0.2801], ["Sb", 0.125, 0.375, 0.2334], ["Sb", 0.375, 0.125, 0.2334], ["Sb", 0.125, 0.875, 0.2334], ["Sb", 0.375, 0.625, 0.2334], ["Sb", 0.625, 0.375, 0.2334], ["Sb", 0.875, 0.125, 0.2334], ["Sb", 0.625, 0.875, 0.2334], ["Sb", 0.875, 0.625, 0.2334], ["In", 0.0, 0.25, 0.1867], ["In", 0.25, 0.0, 0.1867], ["In", 0.0, 0.75, 0.1867], ["In", 0.25, 0.5, 0.1867], ["In", 0.5, 0.25, 0.1867], ["In", 0.75, 0.0, 0.1867], ["In", 0.5, 0.75, 0.1867], ["In", 0.75, 0.5, 0.1867], ["Sb", 0.125, 0.125, 0.14], ["Sb", 0.375, 0.375, 0.14], ["Sb", 0.125, 0.625, 0.14], ["Sb", 0.375, 0.875, 0.14], ["Sb", 0.625, 0.125, 0.14], ["Sb", 0.875, 0.375, 0.14], ["Sb", 0.625, 0.625, 0.14], ["Sb", 0.875, 0.875, 0.14], ["In", 0.014, 0.9878, 0.0942], ["In", 0.2475, 0.2497, 0.0921], ["In", 0.9976, 0.4974, 0.0905], ["In", 0.2449, 0.7537, 0.0947], ["In", 0.5076, 0.9982, 0.0935], ["In", 0.7502, 0.2492, 0.0927], ["In", 0.4993, 0.4996, 0.0952], ["In", 0.7584, 0.7434, 0.0923], ["Sb", 0.1214, 0.372, 0.0412], ["Sb", 0.3854, 0.1306, 0.0487], ["Sb", 0.1242, 0.8606, 0.0414], ["Sb", 0.3667, 0.6227, 0.0531], ["Sb", 0.6212, 0.3816, 0.0474], ["Sb", 0.8898, 0.1175, 0.0504], ["Sb", 0.6418, 0.8779, 0.0481], ["Sb", 0.873, 0.6177, 0.0396], ["In", 0.974, 0.2584, 0.9979], ["In", 0.2986, 0.9605, 0.0119], ["In", 0.0177, 0.7155, 0.9894], ["In", 0.2461, 0.5152, 0.0001], ["In", 0.4658, 0.2942, 0.0014], ["In", 0.8105, 0.9583, 0.0062], ["In", 0.5005, 0.7476, 0.0134], ["In", 0.6968, 0.5381, 0.9982], ["Al", 0.795, 0.5707, 0.6099], ["O", 0.9093, 0.5129, 0.627], ["Mg", 0.1911, 0.9269, 0.5315], ["O", 0.3306, 0.3203, 0.6962], ["Mg", 0.5391, 0.5837, 0.934], ["O", 0.1158, 0.2561, 0.7041], ["Al", 0.76, 0.0077, 0.6542], ["O", 0.6953, 0.0453, 0.8752], ["O", 0.4499, 0.7131, 0.5354], ["O", 0.26, 0.7984, 0.5151], ["Mg", 0.5546, 0.4885, 0.8542], ["O", 0.4594, 0.5599, 0.7621], ["Mg", 0.2418, 0.6953, 0.624], ["Al", 0.7904, 0.5782, 0.7254], ["O", 0.1203, 0.7253, 0.8267], ["Al", 0.1145, 0.3201, 0.5512], ["O", 0.8678, 0.0035, 0.8194], ["Mg", 0.6714, 0.3832, 0.5776], ["O", 0.6915, 0.8456, 0.5576], ["O", 0.0943, 0.8126, 0.5583], ["O", 0.6707, 0.4914, 0.9413], ["O", 0.3729, 0.4224, 0.9828], ["O", 0.7817, 0.6976, 0.7026], ["Al", 0.0893, 0.7746, 0.6784], ["O", 0.6125, 0.82, 0.7291], ["O", 0.9904, 0.3826, 0.5595], ["O", 0.7769, 0.8319, 0.9075], ["O", 0.753, 0.3446, 0.7633], ["O", 0.7459, 0.7989, 0.8196], ["Al", 0.0688, 0.5262, 0.7314], ["O", 0.9804, 0.6969, 0.6663], ["Al", 0.7875, 0.334, 0.7152], ["Al", 0.4796, 0.537, 0.7122], ["Al", 0.9616, 0.0968, 0.8162], ["O", 0.8351, 0.916, 0.7532], ["O", 0.5461, 0.0028, 0.9289], ["Al", 0.9418, 0.0716, 0.6076], ["Mg", 0.5591, 0.9836, 0.8745], ["O", 0.9926, 0.102, 0.8666], ["O", 0.2266, 0.7536, 0.6758], ["O", 0.8344, 0.567, 0.562], ["Mg", 0.8721, 0.3349, 0.9262], ["Al", 0.9014, 0.833, 0.9293], ["O", 0.2809, 0.4364, 0.6339], ["Mg", 0.3971, 0.086, 0.6569], ["Mg", 0.6029, 0.36, 0.9168], ["O", 0.9145, 0.2905, 0.7102], ["O", 0.1416, 0.6105, 0.9713], ["Al", 0.4447, 0.9942, 0.5462], ["O", 0.9468, 0.8448, 0.8513], ["O", 0.1374, 0.9524, 0.8644], ["O", 0.2423, 0.6392, 0.8844], ["O", 0.5292, 0.4079, 0.7208], ["O", 0.9855, 0.2199, 0.9334], ["Al", 0.6965, 0.1803, 0.8778], ["Al", 0.8574, 0.8693, 0.8028], ["Al", 0.4062, 0.4198, 0.6144], ["Mg", 0.9167, 0.3619, 0.6084], ["Al", 0.8469, 0.1181, 0.5316], ["O", 0.8654, 0.9984, 0.5079], ["Al", 0.4096, 0.6551, 0.7993], ["O", 0.7084, 0.9095, 0.6253], ["Mg", 0.5068, 0.0538, 0.7838], ["Mg", 0.3464, 0.3999, 0.5343], ["O", 0.6652, 0.6877, 0.4938], ["O", 0.5483, 0.4005, 0.806], ["Al", 0.4526, 0.8511, 0.6216], ["O", 0.4003, 0.1339, 0.6055], ["O", 0.357, 0.5532, 0.6939], ["Mg", 0.1047, 0.9427, 0.7503], ["Al", 0.4311, 0.4516, 0.7918], ["O", 0.7853, 0.2193, 0.9107], ["O", 0.4393, 0.1855, 0.8087], ["O", 0.225, 0.9243, 0.7877], ["Al", 0.9535, 0.5155, 0.5486], ["O", 0.4425, 0.9559, 0.7516], ["Mg", 0.6375, 0.7245, 0.6865], ["Mg", 0.9297, 0.515, 0.7927], ["Mg", 0.3714, 0.3701, 0.9317], ["O", 0.2421, 0.6492, 0.5663], ["Al", 0.6765, 0.7902, 0.6034], ["Al", 0.7354, 0.5184, 0.8975], ["O", 0.4346, 0.6556, 0.9072], ["O", 0.9329, 0.9416, 0.5906], ["O", 0.7996, 0.2952, 0.5857], ["Al", 0.948, 0.4984, 0.8675], ["Mg", 0.819, 0.3016, 0.8088], ["O", 0.5838, 0.644, 0.9817], ["O", 0.041, 0.0882, 0.6381], ["Al", 0.0895, 0.1167, 0.544], ["Mg", 0.124, 0.2061, 0.634], ["Mg", 0.3596, 0.534, 0.8864], ["Al", 0.3, 0.1361, 0.9311], ["O", 0.3489, 0.3508, 0.4818], ["O", 0.7611, 0.4632, 0.7013], ["O", 0.1785, 0.1281, 0.9121], ["Al", 0.9223, 0.9406, 0.7161], ["O", 0.7024, 0.429, 0.5264], ["Mg", 0.6321, 0.9979, 0.5887], ["Mg", 0.7128, 0.5766, 0.529], ["Mg", 0.6417, 0.4433, 0.7629], ["Mg", 0.1151, 0.6281, 0.9164], ["Mg", 0.8508, 0.7726, 0.6612], ["O", 0.4588, 0.9913, 0.8338], ["O", 0.0559, 0.5888, 0.5594], ["O", 0.057, 0.4476, 0.7729], ["O", 0.0954, 0.8727, 0.6418], ["O", 0.5168, 0.9319, 0.5092], ["O", 0.3355, 0.3634, 0.7815], ["O", 0.6419, 0.1043, 0.6306], ["O", 0.9219, 0.4826, 0.5009], ["Al", 0.0017, 0.9546, 0.8714], ["Mg", 0.5682, 0.2659, 0.8274], ["O", 0.5713, 0.2272, 0.8828], ["O", 0.5718, 0.5889, 0.6815], ["Mg", 0.732, 0.0568, 0.82], ["Al", 0.3087, 0.8553, 0.6898], ["O", 0.3484, 0.7861, 0.6011], ["Al", 0.3408, 0.7337, 0.888], ["O", 0.7639, 0.7001, 0.6228], ["O", 0.07, 0.503, 0.8876], ["Al", 0.386, 0.1006, 0.844], ["O", 0.0667, 0.0377, 0.7954], ["Mg", 0.666, 0.7266, 0.7772], ["O", 0.1018, 0.0297, 0.504], ["O", 0.3259, 0.8567, 0.9052], ["O", 0.8863, 0.8404, 0.9796], ["Al", 0.4918, 0.5934, 0.5526], ["O", 0.9429, 0.2119, 0.7926], ["Mg", 0.6968, 0.9593, 0.9244], ["O", 0.0312, 0.4739, 0.6875], ["O", 0.9395, 0.7706, 0.7857], ["Al", 0.197, 0.4082, 0.7768], ["O", 0.5074, 0.7521, 0.7872], ["Al", 0.2964, 0.2251, 0.7882], ["O", 0.4148, 0.3311, 0.5759], ["O", 0.4959, 0.3828, 0.6493], ["O", 0.9198, 0.5722, 0.7425], ["O", 0.117, 0.6551, 0.4899], ["Al", 0.332, 0.745, 0.5532], ["O", 0.0131, 0.0412, 0.72], ["Al", 0.9908, 0.7306, 0.8294], ["Al", 0.4672, 0.3133, 0.6909], ["Mg", 0.8174, 0.9261, 0.5555], ["Mg", 0.3065, 0.0045, 0.7503], ["O", 0.5605, 0.7642, 0.6316], ["Mg", 0.9671, 0.7142, 0.7368], ["O", 0.2702, 0.4163, 0.8989], ["O", 0.6968, 0.0522, 0.6966], ["O", 0.9398, 0.6071, 0.8379], ["O", 0.2445, 0.1316, 0.664], ["Al", 0.0197, 0.3399, 0.6849], ["O", 0.4543, 0.5018, 0.5196], ["Mg", 0.8333, 0.3587, 0.5258], ["O", 0.7443, 0.0795, 0.5616], ["Al", 0.1758, 0.0108, 0.8217], ["O", 0.4983, 0.1813, 0.6871], ["Al", 0.0138, 0.5703, 0.651], ["O", 0.9587, 0.1338, 0.5605], ["O", 0.9185, 0.4044, 0.831], ["O", 0.8348, 0.3101, 0.979], ["O", 0.315, 0.0022, 0.5438], ["O", 0.282, 0.6561, 0.782], ["O", 0.1348, 0.0094, 0.576], ["Al", 0.4823, 0.2121, 0.5782], ["O", 0.0946, 0.2967, 0.866], ["O", 0.6771, 0.4207, 0.8709], ["O", 0.4987, 0.1196, 0.5393], ["O", 0.7161, 0.2078, 0.8291], ["Mg", 0.1205, 0.0099, 0.6726], ["O", 0.3644, 0.753, 0.8374], ["O", 0.1074, 0.6549, 0.7253], ["O", 0.1352, 0.594, 0.6335], ["Al", 0.7049, 0.7711, 0.8695], ["Mg", 0.8871, 0.0981, 0.9227], ["Mg", 0.5807, 0.7902, 0.5246], ["O", 0.7005, 0.5841, 0.7635], ["O", 0.5886, 0.8398, 0.8697], ["O", 0.3803, 0.2288, 0.9499], ["O", 0.3938, 0.9234, 0.6592], ["O", 0.1564, 0.2066, 0.5782], ["Mg", 0.4822, 0.8404, 0.8322], ["O", 0.483, 0.4498, 0.9045], ["Mg", 0.0033, 0.1858, 0.7376], ["O", 0.9516, 0.9578, 0.9171], ["Mg", 0.5689, 0.6001, 0.6233], ["Mg", 0.1991, 0.6045, 0.8307], ["Mg", 0.6409, 0.4307, 0.6687], ["Al", 0.1266, 0.6895, 0.5412], ["O", 0.6087, 0.2512, 0.5857], ["Mg", 0.6943, 0.9529, 0.7378], ["O", 0.1933, 0.4586, 0.8254], ["Al", 0.2446, 0.2147, 0.7041], ["O", 0.1681, 0.2762, 0.7852], ["Mg", 0.7307, 0.2054, 0.9669], ["O", 0.4986, 0.9353, 0.587], ["O", 0.0242, 0.8453, 0.7166], ["O", 0.297, 0.1531, 0.7446], ["O", 0.222, 0.9456, 0.7099], ["O", 0.643, 0.0213, 0.7816], ["O", 0.827, 0.1088, 0.6286], ["Mg", 0.5072, 0.154, 0.9273], ["O", 0.4099, 0.8614, 0.9904], ["O", 0.4473, 0.5413, 0.5966], ["O", 0.2648, 0.1123, 0.8223], ["Mg", 0.1805, 0.5163, 0.5894], ["Mg", 0.2202, 0.9583, 0.9102], ["Mg", 0.2678, 0.0924, 0.5849], ["O", 0.2063, 0.414, 0.5508], ["Mg", 0.2393, 0.7878, 0.8065], ["O", 0.6138, 0.6358, 0.5676], ["O", 0.6862, 0.4915, 0.619], ["O", 0.3811, 0.7759, 0.7206], ["O", 0.5884, 0.253, 0.9597], ["O", 0.6896, 0.6358, 0.879], ["O", 0.2995, 0.0161, 0.9542], ["Al", 0.7262, 0.1827, 0.5991], ["Al", 0.4843, 0.8308, 0.7448], ["Al", 0.0624, 0.9022, 0.5943], ["O", 0.8547, 0.9223, 0.6744], ["O", 0.8621, 0.476, 0.9044], ["O", 0.9993, 0.7347, 0.9289], ["O", 0.0285, 0.3161, 0.6371], ["Mg", 0.4224, 0.9219, 0.941], ["Al", 0.2789, 0.4469, 0.6849], ["O", 0.2027, 0.4664, 0.7282], ["Mg", 0.2657, 0.6537, 0.7244], ["O", 0.4195, 0.5431, 0.8313], ["Mg", 0.0407, 0.3205, 0.8122], ["O", 0.1173, 0.2353, 0.5105], ["Al", 0.6311, 0.1585, 0.6773], ["O", 0.6927, 0.2779, 0.6841], ["Al", 0.0719, 0.1918, 0.8955], ["O", 0.3831, 0.1096, 0.8923], ["O", 0.8244, 0.2239, 0.5028], ["O", 0.7732, 0.0537, 0.9583], ["Al", 0.1621, 0.413, 0.8721]]}, "structure_after_r2scan": {"lattice_angstrom": [[13.113, 0.0, 0.0], [0.0, 13.113, 0.0], [0.0, 0.0, 35.118]], "sites_fractional": [["In", 0.9865, 0.0017, 0.4695], ["In", 0.2281, 0.2555, 0.4716], ["In", 0.0264, 0.5385, 0.4678], ["In", 0.236, 0.7367, 0.4633], ["In", 0.6111, 0.0774, 0.5043], ["In", 0.7279, 0.2096, 0.4619], ["In", 0.46, 0.4554, 0.4674], ["In", 0.7241, 0.7412, 0.4491], ["Sb", 0.1199, 0.3866, 0.4196], ["Sb", 0.3632, 0.1229, 0.4266], ["Sb", 0.1158, 0.8759, 0.4212], ["Sb", 0.3794, 0.6211, 0.4218], ["Sb", 0.6201, 0.3674, 0.4238], ["Sb", 0.876, 0.1187, 0.415], ["Sb", 0.6027, 0.899, 0.4219], ["Sb", 0.8789, 0.6251, 0.416], ["In", 0.0008, 0.2525, 0.3736], ["In", 0.2501, 0.0012, 0.3761], ["In", 0.0018, 0.7531, 0.3718], ["In", 0.2538, 0.5026, 0.3737], ["In", 0.4912, 0.2421, 0.3768], ["In", 0.7437, 0.9916, 0.3727], ["In", 0.5038, 0.7542, 0.3748], ["In", 0.7442, 0.4933, 0.3748], ["Sb", 0.125, 0.125, 0.3267], ["Sb", 0.375, 0.375, 0.3267], ["Sb", 0.125, 0.625, 0.3267], ["Sb", 0.375, 0.875, 0.3267], ["Sb", 0.625, 0.125, 0.3267], ["Sb", 0.875, 0.375, 0.3267], ["Sb", 0.625, 0.625, 0.3267], ["Sb", 0.875, 0.875, 0.3267], ["In", 0.0, 0.0, 0.2801], ["In", 0.25, 0.25, 0.2801], ["In", 0.0, 0.5, 0.2801], ["In", 0.25, 0.75, 0.2801], ["In", 0.5, 0.0, 0.2801], ["In", 0.75, 0.25, 0.2801], ["In", 0.5, 0.5, 0.2801], ["In", 0.75, 0.75, 0.2801], ["Sb", 0.125, 0.375, 0.2334], ["Sb", 0.375, 0.125, 0.2334], ["Sb", 0.125, 0.875, 0.2334], ["Sb", 0.375, 0.625, 0.2334], ["Sb", 0.625, 0.375, 0.2334], ["Sb", 0.875, 0.125, 0.2334], ["Sb", 0.625, 0.875, 0.2334], ["Sb", 0.875, 0.625, 0.2334], ["In", 0.0, 0.25, 0.1867], ["In", 0.25, 0.0, 0.1867], ["In", 0.0, 0.75, 0.1867], ["In", 0.25, 0.5, 0.1867], ["In", 0.5, 0.25, 0.1867], ["In", 0.75, 0.0, 0.1867], ["In", 0.5, 0.75, 0.1867], ["In", 0.75, 0.5, 0.1867], ["Sb", 0.125, 0.125, 0.14], ["Sb", 0.375, 0.375, 0.14], ["Sb", 0.125, 0.625, 0.14], ["Sb", 0.375, 0.875, 0.14], ["Sb", 0.625, 0.125, 0.14], ["Sb", 0.875, 0.375, 0.14], ["Sb", 0.625, 0.625, 0.14], ["Sb", 0.875, 0.875, 0.14], ["In", 0.0153, 0.9871, 0.0941], ["In", 0.2472, 0.2498, 0.092], ["In", 0.9977, 0.4968, 0.0899], ["In", 0.247, 0.752, 0.0944], ["In", 0.5085, 0.9977, 0.0937], ["In", 0.751, 0.2493, 0.0925], ["In", 0.4999, 0.4994, 0.0952], ["In", 0.7586, 0.7439, 0.092], ["Sb", 0.1245, 0.3734, 0.0412], ["Sb", 0.3869, 0.1311, 0.0493], ["Sb", 0.129, 0.8632, 0.0413], ["Sb", 0.3714, 0.6245, 0.0521], ["Sb", 0.6238, 0.3826, 0.0478], ["Sb", 0.8928, 0.1203, 0.0514], ["Sb", 0.6434, 0.8807, 0.0475], ["Sb", 0.8748, 0.6198, 0.0397], ["In", 0.9772, 0.2596, 0.9984], ["In", 0.3032, 0.9625, 0.0109], ["In", 0.021, 0.7203, 0.9908], ["In", 0.2496, 0.5158, 0.9998], ["In", 0.4686, 0.2926, 0.002], ["In", 0.8145, 0.9634, 0.0065], ["In", 0.5036, 0.7504, 0.0117], ["In", 0.6992, 0.5392, 0.9991], ["Al", 0.7957, 0.5673, 0.6131], ["O", 0.9106, 0.5094, 0.6295], ["Mg", 0.198, 0.928, 0.5321], ["O", 0.3321, 0.3199, 0.6986], ["Mg", 0.5581, 0.6028, 0.9298], ["O", 0.119, 0.2571, 0.7067], ["Al", 0.7589, 0.0029, 0.6584], ["O", 0.7068, 0.0496, 0.8779], ["O", 0.4552, 0.7148, 0.5392], ["O", 0.2691, 0.8021, 0.5151], ["Mg", 0.5595, 0.4868, 0.855], ["O", 0.4679, 0.5609, 0.7644], ["Mg", 0.2191, 0.7266, 0.6231], ["Al", 0.7938, 0.5763, 0.7278], ["O", 0.126, 0.7266, 0.8275], ["Al", 0.1149, 0.3199, 0.5554], ["O", 0.8891, 0.9993, 0.8279], ["Mg", 0.675, 0.3777, 0.5806], ["O", 0.6978, 0.8446, 0.5635], ["O", 0.1005, 0.8078, 0.5595], ["O", 0.679, 0.4914, 0.9432], ["O", 0.3767, 0.4221, 0.9859], ["O", 0.7875, 0.7008, 0.7084], ["Al", 0.095, 0.7602, 0.6836], ["O", 0.6205, 0.8206, 0.732], ["O", 0.9886, 0.3804, 0.5626], ["O", 0.7779, 0.8324, 0.9106], ["O", 0.7553, 0.3433, 0.7649], ["O", 0.7498, 0.7971, 0.8228], ["Al", 0.0713, 0.5273, 0.7331], ["O", 0.9761, 0.6949, 0.6709], ["Al", 0.7907, 0.3332, 0.7169], ["Al", 0.4854, 0.5359, 0.7147], ["Al", 0.9718, 0.1054, 0.8188], ["O", 0.8453, 0.9245, 0.7592], ["O", 0.5502, 0.0072, 0.9294], ["Al", 0.9433, 0.06, 0.6101], ["Mg", 0.5696, 0.9886, 0.8746], ["O", 0.992, 0.1183, 0.8693], ["O", 0.2342, 0.7505, 0.68], ["O", 0.8376, 0.5735, 0.5656], ["Mg", 0.875, 0.3407, 0.9286], ["Al", 0.9051, 0.8366, 0.9299], ["O", 0.2821, 0.4403, 0.637], ["Mg", 0.3986, 0.0819, 0.6597], ["Mg", 0.6086, 0.364, 0.918], ["O", 0.9182, 0.2914, 0.7124], ["O", 0.1447, 0.6138, 0.9733], ["Al", 0.4505, 0.9968, 0.549], ["O", 0.9469, 0.8341, 0.8535], ["O", 0.1277, 0.9606, 0.8646], ["O", 0.2463, 0.6433, 0.8861], ["O", 0.5325, 0.4057, 0.7236], ["O", 0.9895, 0.2262, 0.9364], ["Al", 0.7029, 0.1851, 0.8788], ["Al", 0.8646, 0.8628, 0.8063], ["Al", 0.4072, 0.421, 0.6175], ["Mg", 0.9171, 0.3567, 0.6116], ["Al", 0.849, 0.1129, 0.5339], ["O", 0.8674, 0.9922, 0.5104], ["Al", 0.4161, 0.6567, 0.8003], ["O", 0.7068, 0.896, 0.6336], ["Mg", 0.5168, 0.0537, 0.7862], ["Mg", 0.3473, 0.4016, 0.5382], ["O", 0.6716, 0.6893, 0.4982], ["O", 0.5526, 0.4003, 0.808], ["Al", 0.4506, 0.8496, 0.6232], ["O", 0.3992, 0.1345, 0.6092], ["O", 0.3633, 0.5504, 0.6972], ["Mg", 0.1117, 0.9453, 0.7521], ["Al", 0.436, 0.453, 0.7935], ["O", 0.7878, 0.2266, 0.9127], ["O", 0.4476, 0.1851, 0.8097], ["O", 0.2297, 0.9284, 0.7903], ["Al", 0.954, 0.5149, 0.5523], ["O", 0.4507, 0.9567, 0.7545], ["Mg", 0.6435, 0.7251, 0.6886], ["Mg", 0.9313, 0.515, 0.7944], ["Mg", 0.3792, 0.3758, 0.9334], ["O", 0.2447, 0.6503, 0.5671], ["Al", 0.6744, 0.7808, 0.6072], ["Al", 0.7415, 0.5204, 0.8993], ["O", 0.4372, 0.6663, 0.9098], ["O", 0.937, 0.9295, 0.5935], ["O", 0.801, 0.2874, 0.5894], ["Al", 0.954, 0.4987, 0.8693], ["Mg", 0.8247, 0.3028, 0.8098], ["O", 0.5919, 0.6488, 0.9816], ["O", 0.0431, 0.0748, 0.6404], ["Al", 0.0901, 0.1141, 0.5467], ["Mg", 0.1223, 0.197, 0.6369], ["Mg", 0.3665, 0.5415, 0.8888], ["Al", 0.3034, 0.1404, 0.9316], ["O", 0.3458, 0.3536, 0.4855], ["O", 0.7632, 0.4625, 0.7034], ["O", 0.18, 0.1323, 0.9144], ["Al", 0.9292, 0.9423, 0.7197], ["O", 0.7107, 0.4255, 0.5305], ["Mg", 0.64, 0.9835, 0.5934], ["Mg", 0.7167, 0.574, 0.5323], ["Mg", 0.6454, 0.4428, 0.7645], ["Mg", 0.1196, 0.632, 0.9178], ["Mg", 0.8501, 0.7755, 0.6638], ["O", 0.4642, 0.9933, 0.8361], ["O", 0.0583, 0.5854, 0.5618], ["O", 0.0622, 0.4524, 0.7759], ["O", 0.1091, 0.8523, 0.6412], ["O", 0.5392, 0.9387, 0.5158], ["O", 0.3403, 0.3646, 0.7839], ["O", 0.6449, 0.0956, 0.6342], ["O", 0.9227, 0.4825, 0.5046], ["Al", 0.9892, 0.9563, 0.8683], ["Mg", 0.5746, 0.264, 0.8269], ["O", 0.5775, 0.2304, 0.8833], ["O", 0.5788, 0.5881, 0.6848], ["Mg", 0.7484, 0.0556, 0.8228], ["Al", 0.3151, 0.8519, 0.6932], ["O", 0.342, 0.7962, 0.6012], ["Al", 0.3417, 0.7401, 0.8889], ["O", 0.7593, 0.6926, 0.6292], ["O", 0.0747, 0.5065, 0.8901], ["Al", 0.3917, 0.1032, 0.845], ["O", 0.0738, 0.0487, 0.796], ["Mg", 0.6732, 0.7252, 0.7787], ["O", 0.1032, 0.0302, 0.5062], ["O", 0.3204, 0.8633, 0.9052], ["O", 0.8936, 0.8474, 0.9808], ["Al", 0.4957, 0.5942, 0.5557], ["O", 0.9463, 0.2156, 0.794], ["Mg", 0.7011, 0.963, 0.9263], ["O", 0.037, 0.4733, 0.6888], ["O", 0.9413, 0.7644, 0.7867], ["Al", 0.2019, 0.4115, 0.779], ["O", 0.5153, 0.7527, 0.7898], ["Al", 0.2988, 0.2274, 0.7895], ["O", 0.4157, 0.3316, 0.5795], ["O", 0.4966, 0.3835, 0.6524], ["O", 0.9238, 0.5685, 0.7437], ["O", 0.1195, 0.6541, 0.4917], ["Al", 0.3343, 0.746, 0.5544], ["O", 0.0201, 0.0417, 0.7221], ["Al", 0.9966, 0.7261, 0.8298], ["Al", 0.4686, 0.3123, 0.6935], ["Mg", 0.8305, 0.9077, 0.5553], ["Mg", 0.3142, 0.0056, 0.7525], ["O", 0.5549, 0.7595, 0.6332], ["Mg", 0.9597, 0.7135, 0.7359], ["O", 0.2744, 0.4265, 0.9033], ["O", 0.7, 0.0531, 0.701], ["O", 0.9434, 0.6056, 0.8396], ["O", 0.2443, 0.1272, 0.667], ["Al", 0.0235, 0.3394, 0.6867], ["O", 0.4578, 0.5022, 0.5226], ["Mg", 0.8421, 0.355, 0.5288], ["O", 0.7354, 0.0799, 0.5607], ["Al", 0.1789, 0.0162, 0.8232], ["O", 0.501, 0.1805, 0.69], ["Al", 0.0131, 0.5712, 0.6532], ["O", 0.959, 0.1234, 0.5637], ["O", 0.9225, 0.4042, 0.8336], ["O", 0.8372, 0.3141, 0.9819], ["O", 0.321, 0.0049, 0.5449], ["O", 0.2882, 0.6566, 0.7833], ["O", 0.1386, 0.0045, 0.5777], ["Al", 0.4824, 0.2133, 0.5832], ["O", 0.1015, 0.3041, 0.8688], ["O", 0.684, 0.4243, 0.8725], ["O", 0.5011, 0.1242, 0.5441], ["O", 0.7247, 0.2072, 0.8303], ["Mg", 0.1281, 0.0024, 0.6749], ["O", 0.3686, 0.7559, 0.8386], ["O", 0.1083, 0.657, 0.7255], ["O", 0.1319, 0.6065, 0.6355], ["Al", 0.7068, 0.7731, 0.8723], ["Mg", 0.8898, 0.1037, 0.9215], ["Mg", 0.5872, 0.7908, 0.5288], ["O", 0.7083, 0.5812, 0.7673], ["O", 0.5923, 0.8435, 0.8725], ["O", 0.3837, 0.2323, 0.9514], ["O", 0.3971, 0.9208, 0.662], ["O", 0.155, 0.2028, 0.5812], ["Mg", 0.4874, 0.8424, 0.8341], ["O", 0.4899, 0.4561, 0.9061], ["Mg", 0.0084, 0.1857, 0.7395], ["O", 0.9477, 0.9617, 0.9156], ["Mg", 0.5703, 0.5967, 0.6267], ["Mg", 0.2072, 0.6076, 0.8316], ["Mg", 0.6434, 0.4272, 0.6708], ["Al", 0.1283, 0.6837, 0.5426], ["O", 0.6088, 0.2495, 0.592], ["Mg", 0.7025, 0.9526, 0.7418], ["O", 0.2014, 0.4621, 0.8278], ["Al", 0.2468, 0.2138, 0.7059], ["O", 0.1717, 0.2798, 0.7876], ["Mg", 0.7339, 0.2095, 0.9677], ["O", 0.5007, 0.9359, 0.5903], ["O", 0.0296, 0.8456, 0.7186], ["O", 0.2989, 0.1535, 0.7467], ["O", 0.2292, 0.9434, 0.7129], ["O", 0.6523, 0.0146, 0.7876], ["O", 0.8265, 0.0961, 0.6288], ["Mg", 0.511, 0.1577, 0.9272], ["O", 0.4135, 0.8646, 0.9892], ["O", 0.4508, 0.54, 0.5991], ["O", 0.2698, 0.1163, 0.8246], ["Mg", 0.1892, 0.5207, 0.5947], ["Mg", 0.2133, 0.966, 0.9103], ["Mg", 0.2706, 0.0915, 0.5867], ["O", 0.2074, 0.413, 0.5561], ["Mg", 0.2445, 0.7899, 0.8067], ["O", 0.6182, 0.6373, 0.5714], ["O", 0.6884, 0.4868, 0.6213], ["O", 0.3889, 0.776, 0.7244], ["O", 0.5912, 0.2565, 0.9608], ["O", 0.6842, 0.639, 0.8854], ["O", 0.3017, 0.0203, 0.9548], ["Al", 0.725, 0.1771, 0.6019], ["Al", 0.4925, 0.8316, 0.7473], ["Al", 0.0687, 0.8955, 0.5957], ["O", 0.8565, 0.923, 0.6795], ["O", 0.8684, 0.4813, 0.9067], ["O", 0.0038, 0.739, 0.9312], ["O", 0.0296, 0.3092, 0.6393], ["Mg", 0.4233, 0.9268, 0.939], ["Al", 0.2826, 0.4474, 0.6878], ["O", 0.2064, 0.47, 0.7308], ["Mg", 0.2721, 0.6519, 0.7256], ["O", 0.4257, 0.5459, 0.8333], ["Mg", 0.0462, 0.3246, 0.8144], ["O", 0.1166, 0.2365, 0.5141], ["Al", 0.6331, 0.1567, 0.68], ["O", 0.6965, 0.2756, 0.686], ["Al", 0.0754, 0.1995, 0.8976], ["O", 0.3871, 0.1149, 0.8934], ["O", 0.8367, 0.2209, 0.5056], ["O", 0.7777, 0.0597, 0.9598], ["Al", 0.1695, 0.4194, 0.8745]]}, "definitions": "The barrier for holes is the channel's valence edge less the insulator's, and that for electrons is the insulator's conduction edge less the channel's. By our own rule, the glass's valence edge passes over one filled level for every 20 anions, which in oxides usually puts it 0.2 to 0.7 eV under the highest, and with nitrogen can put it further. Its conduction edge passes over up to as many empty levels that are spread over fewer than ten atoms.", "notes_on_the_results": {"caveats": ["The channel has next to no gap in this calculation, and any that the real one has would lower the barrier for electrons."]}, "run_times": ["r²SCAN and HSE06 on the channel's crystal in our DFT code (8 atoms): 59 s on 16 vCPUs (AMD EPYC).", "melt, quench and vibrations of the glass with PET-MAD, 6 runs (126 atoms): 1,269 to 2,663 s each on 4 vCPUs (AMD EPYC, Intel Xeon).", "r²SCAN relaxation of the glass in our DFT code, 6 runs (126 atoms): 90 to 244 s each on 16 vCPUs (AMD EPYC, Intel Xeon).", "levels of the glass in our DFT code, once with HSE06 and twice with dielectric-dependent PBE0, 6 runs (126 atoms): 185 to 324 s each on 16 vCPUs (AMD EPYC).", "melt and quench of the insulator on the channel with PET-MAD, 10 runs (325 atoms): 1,461 to 1,950 s each on 16 vCPUs (AMD EPYC, Intel Xeon).", "r²SCAN relaxation of the stack in our DFT code, 10 runs (325 atoms): 533 to 890 s each on 16 vCPUs (AMD EPYC, Intel Xeon)."]}